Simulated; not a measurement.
{"material": "amorphous Hf₀.₆Ho₀.₄O₁.₈ on GaN", "family": "amorphous insulators on GaN and silicon carbide", "design": {"channel": "GaN", "host": "Hf", "guest": "Ho", "share": 0.4, "nitrogen": 0}, "what": "one periodic stack of amorphous Hf₀.₆Ho₀.₄O₁.₈ and GaN(0001), with two interfaces", "formula": "Ga120Hf21Ho14H18N120O72", "method": "Quenched from the melt with the learned potential PET-MAD, and partly relaxed in r²SCAN (our DFT code) with the channel's inner planes held. The barriers use this stack's line-up, HSE06 edges for the channel, and dielectric-dependent PBE0 edges for the vibrating glass. The channel is two mirrored halves, whose backs are capped with hydrogen and face each other across a gap.", "check_against_measurements": {"summary": "Barriers for holes were compared with 18 photoemission values from three groups, mostly of simple oxides on GaN. A change of insulator within one group's values was 0.63 eV off, against 1.03 eV for predicting no change, but among the metal oxides alone it was hardly better than predicting no change. Barriers for electrons failed the same check (1.6 eV off, no better than no change), and oxynitrides, the interface's own dipole and the other properties are unchecked.", "properties": {"barrier for holes": {"bar": "missed, with an error in a change of 0.63 eV, where 0.5 was allowed and predicting no change gives 1.03", "least_change_taken_as_resolved": "0.65 eV"}}, "failed": {"barrier for electrons": "an error in a change of 1.63 eV, against a bar of 0.50 and 1.60 for predicting no change"}}, "known_limit": "Against 12 measured cases on GaN and SiC, ten of this method's conduction edges were within about 0.8 eV, as often high as low. MgO's was about 3 eV too low, and that of an oxide of Al and Ti 1.5 eV too high. So a change in the barrier for electrons between insulators was no better than predicting none. Where our DFT code holds a lanthanide's 4f shell in the core, it uses pslibrary's PAW files with an added f projector. That projector was set by agreement with VASP, so a repeat in VASP isn't wholly independent.", "caveats": ["The learned potential treated Ho as Y. DFT has Ho with its 4f shell in the core, so the edges leave out any 4f levels.", "By our own rule, a cell is partly crystallised if its cations' strongest Bragg peak is over half a perfect crystal's. Glassy ones have 0.15 to 0.4 of it, and some lie between.", "The hybrid's gaps of these glasses can miss those of real films by about 2 eV either way. Silica's is 9.9 eV against a measured 8.9 (Afanas'ev and Stesmans, 2000), and MgO's barriers on GaN are 2.3 eV for holes and 0.1 for electrons, against a measured 1.2 and 2.8 (Supardan and colleagues, 2019)."], "against_photoemission": "This very pair wasn't compared. In the check's HfO₂ on GaN, the barrier for holes is 0.31 eV above the median of 2 series of measurements (whose values span 1.3 eV). This design may miss by another amount.", "quench_ps": 13.8, "partly_crystallised": false, "strongest_bragg_peak_of_the_cations": 0.354, "barriers_ev": {"electrons": 1.373, "holes": 1.464}, "r2scan_gap_at_one_k_point_ev": 2.386, "largest_force_left_ev_angstrom": 0.143, "structure_from_learned_potential": {"lattice_angstrom": [[9.567, 5.524, 0.0], [-9.567, 5.524, 0.0], [0.0, 0.0, 44.879]], "sites_fractional": [["Ga", 0.9962, 0.4984, 0.6251], ["Ga", 0.1701, 0.8396, 0.6251], ["Ga", 0.0007, 0.0015, 0.624], ["Ga", 0.1637, 0.3301, 0.6254], ["Ga", 0.3294, 0.6671, 0.6275], ["Ga", 0.3328, 0.1692, 0.6232], ["Ga", 0.4979, 0.5023, 0.627], ["Ga", 0.6656, 0.8367, 0.6267], ["Ga", 0.5006, 0.0004, 0.6226], ["Ga", 0.6624, 0.33, 0.6272], ["Ga", 0.8304, 0.6623, 0.6241], ["Ga", 0.8296, 0.1671, 0.6239], ["N", 0.1654, 0.6685, 0.6118], ["N", 0.3348, 0.0033, 0.6097], ["N", 0.1656, 0.1668, 0.6097], ["N", 0.3301, 0.5001, 0.6125], ["N", 0.4975, 0.8303, 0.6112], ["N", 0.499, 0.3378, 0.6114], ["N", 0.6641, 0.6693, 0.6117], ["N", 0.8315, 0.9994, 0.6112], ["N", 0.6648, 0.1681, 0.6098], ["N", 0.8292, 0.4954, 0.6107], ["N", 0.9994, 0.8324, 0.6112], ["N", 0.9991, 0.3325, 0.6108], ["Ga", 0.1669, 0.6669, 0.5679], ["Ga", 0.3333, 0.0003, 0.5667], ["Ga", 0.1666, 0.167, 0.5668], ["Ga", 0.3332, 0.5002, 0.5682], ["Ga", 0.4997, 0.8321, 0.5676], ["Ga", 0.5007, 0.3347, 0.5678], ["Ga", 0.6659, 0.667, 0.5679], ["Ga", 0.8327, 0.9995, 0.5675], ["Ga", 0.6667, 0.1678, 0.5669], ["Ga", 0.8326, 0.4987, 0.5675], ["Ga", 0.0001, 0.833, 0.5675], ["Ga", 0.0002, 0.3334, 0.5674], ["N", 0.0, 0.5, 0.553], ["N", 0.1667, 0.8333, 0.553], ["N", 0.0, 0.0, 0.553], ["N", 0.1667, 0.3333, 0.553], ["N", 0.3333, 0.6667, 0.553], ["N", 0.3333, 0.1667, 0.553], ["N", 0.5, 0.5, 0.553], ["N", 0.6667, 0.8333, 0.553], ["N", 0.5, 0.0, 0.553], ["N", 0.6667, 0.3333, 0.553], ["N", 0.8333, 0.6667, 0.553], ["N", 0.8333, 0.1667, 0.553], ["Ga", 0.0, 0.5, 0.5094], ["Ga", 0.1667, 0.8333, 0.5094], ["Ga", 0.0, 0.0, 0.5094], ["Ga", 0.1667, 0.3333, 0.5094], ["Ga", 0.3333, 0.6667, 0.5094], ["Ga", 0.3333, 0.1667, 0.5094], ["Ga", 0.5, 0.5, 0.5094], ["Ga", 0.6667, 0.8333, 0.5094], ["Ga", 0.5, 0.0, 0.5094], ["Ga", 0.6667, 0.3333, 0.5094], ["Ga", 0.8333, 0.6667, 0.5094], ["Ga", 0.8333, 0.1667, 0.5094], ["N", 0.1667, 0.6667, 0.4952], ["N", 0.3333, 1.0, 0.4952], ["N", 0.1667, 0.1667, 0.4952], ["N", 0.3333, 0.5, 0.4952], ["N", 0.5, 0.8333, 0.4952], ["N", 0.5, 0.3333, 0.4952], ["N", 0.6667, 0.6667, 0.4952], ["N", 0.8333, 1.0, 0.4952], ["N", 0.6667, 0.1667, 0.4952], ["N", 0.8333, 0.5, 0.4952], ["N", 0.0, 0.8333, 0.4952], ["N", 1.0, 0.3333, 0.4952], ["Ga", 0.1667, 0.6667, 0.4516], ["Ga", 0.3333, 1.0, 0.4516], ["Ga", 0.1667, 0.1667, 0.4516], ["Ga", 0.3333, 0.5, 0.4516], ["Ga", 0.5, 0.8333, 0.4516], ["Ga", 0.5, 0.3333, 0.4516], ["Ga", 0.6667, 0.6667, 0.4516], ["Ga", 0.8333, 1.0, 0.4516], ["Ga", 0.6667, 0.1667, 0.4516], ["Ga", 0.8333, 0.5, 0.4516], ["Ga", 0.0, 0.8333, 0.4516], ["Ga", 1.0, 0.3333, 0.4516], ["N", 0.0, 0.5, 0.4373], ["N", 0.1667, 0.8333, 0.4373], ["N", 0.0, 0.0, 0.4373], ["N", 0.1667, 0.3333, 0.4373], ["N", 0.3333, 0.6667, 0.4373], ["N", 0.3333, 0.1667, 0.4373], ["N", 0.5, 0.5, 0.4373], ["N", 0.6667, 0.8333, 0.4373], ["N", 0.5, 0.0, 0.4373], ["N", 0.6667, 0.3333, 0.4373], ["N", 0.8333, 0.6667, 0.4373], ["N", 0.8333, 0.1667, 0.4373], ["Ga", 0.0, 0.5, 0.3937], ["Ga", 0.1667, 0.8333, 0.3937], ["Ga", 0.0, 0.0, 0.3937], ["Ga", 0.1667, 0.3333, 0.3937], ["Ga", 0.3333, 0.6667, 0.3937], ["Ga", 0.3333, 0.1667, 0.3937], ["Ga", 0.5, 0.5, 0.3937], ["Ga", 0.6667, 0.8333, 0.3937], ["Ga", 0.5, 0.0, 0.3937], ["Ga", 0.6667, 0.3333, 0.3937], ["Ga", 0.8333, 0.6667, 0.3937], ["Ga", 0.8333, 0.1667, 0.3937], ["N", 0.1667, 0.6667, 0.3794], ["N", 0.3333, 1.0, 0.3794], ["N", 0.1667, 0.1667, 0.3794], ["N", 0.3333, 0.5, 0.3794], ["N", 0.5, 0.8333, 0.3794], ["N", 0.5, 0.3333, 0.3794], ["N", 0.6667, 0.6667, 0.3794], ["N", 0.8333, 1.0, 0.3794], ["N", 0.6667, 0.1667, 0.3794], ["N", 0.8333, 0.5, 0.3794], ["N", 0.0, 0.8333, 0.3794], ["N", 1.0, 0.3333, 0.3794], ["H", 0.3333, 1.0, 0.3567], ["H", 0.1667, 0.1667, 0.3567], ["H", 0.3333, 0.5, 0.3567], ["H", 0.5, 0.8333, 0.3567], ["H", 0.6667, 0.6667, 0.3567], ["H", 0.6667, 0.1667, 0.3567], ["H", 0.8333, 0.5, 0.3567], ["H", 0.0, 0.8333, 0.3567], ["H", 1.0, 0.3333, 0.3567], ["Ga", 0.0026, 0.498, 0.9987], ["Ga", 0.1638, 0.8302, 0.0006], ["Ga", 0.9982, 0.9966, 0.0], ["Ga", 0.1711, 0.3331, 0.0012], ["Ga", 0.3336, 0.6664, 0.001], ["Ga", 0.3299, 0.1588, 0.0014], ["Ga", 0.4998, 0.4977, 0.0004], ["Ga", 0.6649, 0.8293, 0.0001], ["Ga", 0.4981, 0.9961, 0.0002], ["Ga", 0.667, 0.3298, 0.9986], ["Ga", 0.8325, 0.6607, 0.9976], ["Ga", 0.8311, 0.164, 0.0025], ["N", 0.1649, 0.6636, 0.0144], ["N", 0.3312, 0.9944, 0.0149], ["N", 0.1642, 0.1629, 0.0148], ["N", 0.3349, 0.5005, 0.015], ["N", 0.5006, 0.8315, 0.0147], ["N", 0.4998, 0.3292, 0.0134], ["N", 0.6679, 0.663, 0.0137], ["N", 0.8317, 0.9961, 0.0145], ["N", 0.6641, 0.1649, 0.0151], ["N", 0.8345, 0.4954, 0.0133], ["N", 0.9959, 0.8286, 0.0139], ["N", 0.0024, 0.3327, 0.0139], ["Ga", 0.1662, 0.666, 0.0578], ["Ga", 0.3332, 0.999, 0.0581], ["Ga", 0.166, 0.1659, 0.0581], ["Ga", 0.3339, 0.5004, 0.0582], ["Ga", 0.5004, 0.8334, 0.0579], ["Ga", 0.5006, 0.3329, 0.0574], ["Ga", 0.6675, 0.6663, 0.0574], ["Ga", 0.8332, 0.999, 0.0579], ["Ga", 0.6659, 0.1668, 0.058], ["Ga", 0.8336, 0.4995, 0.0571], ["Ga", 0.999, 0.8322, 0.0574], ["Ga", 0.0007, 0.3342, 0.0577], ["N", 0.0, 0.5, 0.0721], ["N", 0.1667, 0.8333, 0.0721], ["N", 0.0, 0.0, 0.0721], ["N", 0.1667, 0.3333, 0.0721], ["N", 0.3333, 0.6667, 0.0721], ["N", 0.3333, 0.1667, 0.0721], ["N", 0.5, 0.5, 0.0721], ["N", 0.6667, 0.8333, 0.0721], ["N", 0.5, 0.0, 0.0721], ["N", 0.6667, 0.3333, 0.0721], ["N", 0.8333, 0.6667, 0.0721], ["N", 0.8333, 0.1667, 0.0721], ["Ga", 0.0, 0.5, 0.1157], ["Ga", 0.1667, 0.8333, 0.1157], ["Ga", 0.0, 0.0, 0.1157], ["Ga", 0.1667, 0.3333, 0.1157], ["Ga", 0.3333, 0.6667, 0.1157], ["Ga", 0.3333, 0.1667, 0.1157], ["Ga", 0.5, 0.5, 0.1157], ["Ga", 0.6667, 0.8333, 0.1157], ["Ga", 0.5, 0.0, 0.1157], ["Ga", 0.6667, 0.3333, 0.1157], ["Ga", 0.8333, 0.6667, 0.1157], ["Ga", 0.8333, 0.1667, 0.1157], ["N", 0.1667, 0.6667, 0.13], ["N", 0.3333, 1.0, 0.13], ["N", 0.1667, 0.1667, 0.13], ["N", 0.3333, 0.5, 0.13], ["N", 0.5, 0.8333, 0.13], ["N", 0.5, 0.3333, 0.13], ["N", 0.6667, 0.6667, 0.13], ["N", 0.8333, 1.0, 0.13], ["N", 0.6667, 0.1667, 0.13], ["N", 0.8333, 0.5, 0.13], ["N", 0.0, 0.8333, 0.13], ["N", 1.0, 0.3333, 0.13], ["Ga", 0.1667, 0.6667, 0.1736], ["Ga", 0.3333, 1.0, 0.1736], ["Ga", 0.1667, 0.1667, 0.1736], ["Ga", 0.3333, 0.5, 0.1736], ["Ga", 0.5, 0.8333, 0.1736], ["Ga", 0.5, 0.3333, 0.1736], ["Ga", 0.6667, 0.6667, 0.1736], ["Ga", 0.8333, 1.0, 0.1736], ["Ga", 0.6667, 0.1667, 0.1736], ["Ga", 0.8333, 0.5, 0.1736], ["Ga", 0.0, 0.8333, 0.1736], ["Ga", 1.0, 0.3333, 0.1736], ["N", 0.0, 0.5, 0.1879], ["N", 0.1667, 0.8333, 0.1879], ["N", 0.0, 0.0, 0.1879], ["N", 0.1667, 0.3333, 0.1879], ["N", 0.3333, 0.6667, 0.1879], ["N", 0.3333, 0.1667, 0.1879], ["N", 0.5, 0.5, 0.1879], ["N", 0.6667, 0.8333, 0.1879], ["N", 0.5, 0.0, 0.1879], ["N", 0.6667, 0.3333, 0.1879], ["N", 0.8333, 0.6667, 0.1879], ["N", 0.8333, 0.1667, 0.1879], ["Ga", 0.0, 0.5, 0.2315], ["Ga", 0.1667, 0.8333, 0.2315], ["Ga", 0.0, 0.0, 0.2315], ["Ga", 0.1667, 0.3333, 0.2315], ["Ga", 0.3333, 0.6667, 0.2315], ["Ga", 0.3333, 0.1667, 0.2315], ["Ga", 0.5, 0.5, 0.2315], ["Ga", 0.6667, 0.8333, 0.2315], ["Ga", 0.5, 0.0, 0.2315], ["Ga", 0.6667, 0.3333, 0.2315], ["Ga", 0.8333, 0.6667, 0.2315], ["Ga", 0.8333, 0.1667, 0.2315], ["N", 0.1667, 0.6667, 0.2457], ["N", 0.3333, 1.0, 0.2457], ["N", 0.1667, 0.1667, 0.2457], ["N", 0.3333, 0.5, 0.2457], ["N", 0.5, 0.8333, 0.2457], ["N", 0.5, 0.3333, 0.2457], ["N", 0.6667, 0.6667, 0.2457], ["N", 0.8333, 1.0, 0.2457], ["N", 0.6667, 0.1667, 0.2457], ["N", 0.8333, 0.5, 0.2457], ["N", 0.0, 0.8333, 0.2457], ["N", 1.0, 0.3333, 0.2457], ["H", 0.3333, 1.0, 0.2685], ["H", 0.1667, 0.1667, 0.2685], ["H", 0.3333, 0.5, 0.2685], ["H", 0.5, 0.8333, 0.2685], ["H", 0.6667, 0.6667, 0.2685], ["H", 0.6667, 0.1667, 0.2685], ["H", 0.8333, 0.5, 0.2685], ["H", 0.0, 0.8333, 0.2685], ["H", 1.0, 0.3333, 0.2685], ["O", 0.0198, 0.5048, 0.9555], ["O", 0.977, 0.7214, 0.7168], ["O", 0.3058, 0.1436, 0.9605], ["O", 0.3274, 0.3862, 0.7785], ["O", 0.0806, 0.0384, 0.781], ["O", 0.8055, 0.4299, 0.7957], ["O", 0.512, 0.0096, 0.9599], ["Ho", 0.9927, 0.4031, 0.8073], ["Hf", 0.4073, 0.0349, 0.8772], ["O", 0.8382, 0.1158, 0.7207], ["Ho", 0.8179, 0.1606, 0.8714], ["Ho", 0.8724, 0.8239, 0.6934], ["Hf", 0.7206, 0.5429, 0.7792], ["O", 0.1586, 0.8234, 0.9595], ["O", 0.48, 0.8339, 0.7839], ["O", 0.9045, 0.7549, 0.8447], ["O", 0.3945, 0.5847, 0.7317], ["O", 0.9541, 0.0703, 0.8484], ["O", 0.0103, 0.0067, 0.6653], ["O", 0.4197, 0.4472, 0.9021], ["O", 0.2583, 0.859, 0.7803], ["Hf", 0.2105, 0.4544, 0.7514], ["O", 0.5433, 0.2136, 0.8517], ["Ho", 0.0892, 0.8663, 0.7526], ["O", 0.4775, 0.4841, 0.9594], ["O", 0.3784, 0.6266, 0.8353], ["O", 0.0215, 0.6242, 0.9045], ["Ho", 0.0097, 0.2796, 0.931], ["Hf", 0.6333, 0.2477, 0.811], ["O", 0.507, 0.0036, 0.6639], ["Hf", 0.4902, 0.6747, 0.6932], ["O", 0.792, 0.2241, 0.8274], ["O", 0.5461, 0.3705, 0.8022], ["O", 0.8268, 0.167, 0.9617], ["O", 0.1569, 0.1882, 0.9106], ["O", 0.1482, 0.2994, 0.6665], ["O", 0.1898, 0.3365, 0.9598], ["Hf", 0.6659, 0.1461, 0.9362], ["Ho", 0.915, 0.9123, 0.8109], ["Hf", 0.3071, 0.7486, 0.8096], ["Hf", 0.1917, 0.695, 0.9331], ["O", 0.2046, 0.8666, 0.666], ["O", 0.8116, 0.1657, 0.6646], ["O", 0.353, 0.3027, 0.848], ["O", 0.8891, 0.7349, 0.7788], ["O", 0.6649, 0.7614, 0.9], ["O", 0.5425, 0.0914, 0.718], ["O", 0.4213, 0.2, 0.9054], ["Ho", 0.9898, 0.3208, 0.6924], ["O", 0.8289, 0.3105, 0.91], ["O", 0.6206, 0.4317, 0.743], ["Hf", 0.7596, 0.6808, 0.8765], ["O", 0.8282, 0.6283, 0.9573], ["O", 0.6608, 0.8533, 0.6698], ["O", 0.8028, 0.9566, 0.776], ["Hf", 0.823, 0.8958, 0.9301], ["O", 0.0211, 0.2897, 0.7732], ["Hf", 0.1633, 0.1516, 0.692], ["Ho", 0.4168, 0.2642, 0.7597], ["O", 0.8167, 0.6489, 0.6646], ["O", 0.6733, 0.6977, 0.7173], ["O", 0.5957, 0.62, 0.7927], ["O", 0.1821, 0.3688, 0.8339], ["Ho", 0.6616, 0.4853, 0.6933], ["O", 0.7179, 0.5002, 0.8961], ["O", 0.9334, 0.8303, 0.9043], ["Ho", 0.1259, 0.6741, 0.6943], ["O", 0.317, 0.1566, 0.6648], ["O", 0.1923, 0.5694, 0.7853], ["O", 0.1926, 0.0232, 0.8697], ["O", 0.5091, 0.1244, 0.7784], ["O", 0.6605, 0.8121, 0.9587], ["Hf", 0.8461, 0.496, 0.9303], ["O", 0.3344, 0.6718, 0.6693], ["O", 0.2646, 0.875, 0.9054], ["O", 0.5425, 0.8618, 0.7231], ["Hf", 0.4159, 0.4699, 0.8182], ["O", 0.2876, 0.6204, 0.903], ["Ho", 0.6152, 0.77, 0.7591], ["Hf", 0.1461, 0.1907, 0.8642], ["O", 0.6358, 0.3195, 0.6672], ["O", 0.0571, 0.3265, 0.8819], ["Hf", 0.5165, 0.3666, 0.8762], ["O", 0.3074, 0.134, 0.7209], ["Hf", 0.3364, 0.3091, 0.9369], ["Ho", 0.478, 0.6478, 0.9296], ["O", 0.6847, 0.324, 0.9564], ["O", 0.1135, 0.6014, 0.8414], ["Hf", 0.4395, 0.9445, 0.7523], ["O", 0.2811, 0.8743, 0.7221], ["O", 0.0222, 0.9964, 0.7229], ["O", 0.0971, 0.4992, 0.7235], ["O", 0.0011, 0.4929, 0.6658], ["Hf", 0.2098, 0.5202, 0.8641], ["Ho", 0.1548, 0.9821, 0.9273], ["Hf", 0.3697, 0.0303, 0.689], ["O", 0.3261, 0.8803, 0.8451], ["Hf", 0.6649, 0.0297, 0.6935], ["O", 0.3319, 0.6768, 0.9599], ["Hf", 0.9698, 0.1075, 0.7531], ["Ho", 0.0981, 0.7827, 0.8663], ["O", 0.8423, 0.0653, 0.9121], ["O", 0.592, 0.5489, 0.8512], ["O", 0.5042, 0.5245, 0.6693], ["O", 0.5874, 0.0571, 0.8942], ["O", 0.9874, 0.9817, 0.9585], ["O", 0.1387, 0.2702, 0.7248]]}, "structure_after_r2scan": {"lattice_angstrom": [[9.567, 5.524, 0.0], [-9.567, 5.524, 0.0], [0.0, 0.0, 44.879]], "sites_fractional": [["Ga", 0.9978, 0.5018, 0.6254], ["Ga", 0.1714, 0.842, 0.6253], ["Ga", 0.0017, 0.004, 0.6243], ["Ga", 0.1647, 0.3326, 0.6253], ["Ga", 0.3309, 0.6698, 0.6275], ["Ga", 0.3337, 0.1715, 0.6233], ["Ga", 0.4994, 0.5052, 0.6271], ["Ga", 0.6668, 0.8398, 0.6267], ["Ga", 0.5016, 0.0032, 0.6227], ["Ga", 0.6639, 0.3335, 0.6272], ["Ga", 0.8319, 0.6657, 0.6243], ["Ga", 0.8309, 0.1706, 0.6241], ["N", 0.1669, 0.6712, 0.6119], ["N", 0.336, 0.0058, 0.6098], ["N", 0.1665, 0.1691, 0.6098], ["N", 0.3316, 0.5027, 0.6126], ["N", 0.4987, 0.8332, 0.6113], ["N", 0.4999, 0.3403, 0.6114], ["N", 0.6653, 0.672, 0.6118], ["N", 0.8329, 0.0026, 0.6113], ["N", 0.666, 0.171, 0.6099], ["N", 0.8308, 0.4988, 0.6109], ["N", 0.0008, 0.8353, 0.6113], ["N", 0.0003, 0.3358, 0.6109], ["Ga", 0.167, 0.6672, 0.5681], ["Ga", 0.3335, 0.0006, 0.5668], ["Ga", 0.1667, 0.1672, 0.5669], ["Ga", 0.3334, 0.5006, 0.5683], ["Ga", 0.4998, 0.8325, 0.5677], ["Ga", 0.5008, 0.335, 0.5678], ["Ga", 0.666, 0.6674, 0.568], ["Ga", 0.8328, 0.9999, 0.5676], ["Ga", 0.6668, 0.1681, 0.567], ["Ga", 0.8328, 0.4991, 0.5677], ["Ga", 0.0003, 0.8333, 0.5676], ["Ga", 0.0003, 0.3339, 0.5675], ["N", 0.0, 0.5, 0.553], ["N", 0.1667, 0.8333, 0.553], ["N", 0.0, 0.0, 0.553], ["N", 0.1667, 0.3333, 0.553], ["N", 0.3333, 0.6667, 0.553], ["N", 0.3333, 0.1667, 0.553], ["N", 0.5, 0.5, 0.553], ["N", 0.6667, 0.8333, 0.553], ["N", 0.5, 0.0, 0.553], ["N", 0.6667, 0.3333, 0.553], ["N", 0.8333, 0.6667, 0.553], ["N", 0.8333, 0.1667, 0.553], ["Ga", 0.0, 0.5, 0.5094], ["Ga", 0.1667, 0.8333, 0.5094], ["Ga", 0.0, 0.0, 0.5094], ["Ga", 0.1667, 0.3333, 0.5094], ["Ga", 0.3333, 0.6667, 0.5094], ["Ga", 0.3333, 0.1667, 0.5094], ["Ga", 0.5, 0.5, 0.5094], ["Ga", 0.6667, 0.8333, 0.5094], ["Ga", 0.5, 0.0, 0.5094], ["Ga", 0.6667, 0.3333, 0.5094], ["Ga", 0.8333, 0.6667, 0.5094], ["Ga", 0.8333, 0.1667, 0.5094], ["N", 0.1667, 0.6667, 0.4952], ["N", 0.3333, 1.0, 0.4952], ["N", 0.1667, 0.1667, 0.4952], ["N", 0.3333, 0.5, 0.4952], ["N", 0.5, 0.8333, 0.4952], ["N", 0.5, 0.3333, 0.4952], ["N", 0.6667, 0.6667, 0.4952], ["N", 0.8333, 1.0, 0.4952], ["N", 0.6667, 0.1667, 0.4952], ["N", 0.8333, 0.5, 0.4952], ["N", 0.0, 0.8333, 0.4952], ["N", 1.0, 0.3333, 0.4952], ["Ga", 0.1667, 0.6667, 0.4516], ["Ga", 0.3333, 1.0, 0.4516], ["Ga", 0.1667, 0.1667, 0.4516], ["Ga", 0.3333, 0.5, 0.4516], ["Ga", 0.5, 0.8333, 0.4516], ["Ga", 0.5, 0.3333, 0.4516], ["Ga", 0.6667, 0.6667, 0.4516], ["Ga", 0.8333, 1.0, 0.4516], ["Ga", 0.6667, 0.1667, 0.4516], ["Ga", 0.8333, 0.5, 0.4516], ["Ga", 0.0, 0.8333, 0.4516], ["Ga", 1.0, 0.3333, 0.4516], ["N", 0.0, 0.5, 0.4373], ["N", 0.1667, 0.8333, 0.4373], ["N", 0.0, 0.0, 0.4373], ["N", 0.1667, 0.3333, 0.4373], ["N", 0.3333, 0.6667, 0.4373], ["N", 0.3333, 0.1667, 0.4373], ["N", 0.5, 0.5, 0.4373], ["N", 0.6667, 0.8333, 0.4373], ["N", 0.5, 0.0, 0.4373], ["N", 0.6667, 0.3333, 0.4373], ["N", 0.8333, 0.6667, 0.4373], ["N", 0.8333, 0.1667, 0.4373], ["Ga", 0.0, 0.5, 0.3937], ["Ga", 0.1667, 0.8333, 0.3937], ["Ga", 0.0, 0.0, 0.3937], ["Ga", 0.1667, 0.3333, 0.3937], ["Ga", 0.3333, 0.6667, 0.3937], ["Ga", 0.3333, 0.1667, 0.3937], ["Ga", 0.5, 0.5, 0.3937], ["Ga", 0.6667, 0.8333, 0.3937], ["Ga", 0.5, 0.0, 0.3937], ["Ga", 0.6667, 0.3333, 0.3937], ["Ga", 0.8333, 0.6667, 0.3937], ["Ga", 0.8333, 0.1667, 0.3937], ["N", 0.1667, 0.6667, 0.3794], ["N", 0.3333, 1.0, 0.3794], ["N", 0.1667, 0.1667, 0.3794], ["N", 0.3333, 0.5, 0.3794], ["N", 0.5, 0.8333, 0.3794], ["N", 0.5, 0.3333, 0.3794], ["N", 0.6667, 0.6667, 0.3794], ["N", 0.8333, 1.0, 0.3794], ["N", 0.6667, 0.1667, 0.3794], ["N", 0.8333, 0.5, 0.3794], ["N", 0.0, 0.8333, 0.3794], ["N", 1.0, 0.3333, 0.3794], ["H", 0.3333, 1.0, 0.3567], ["H", 0.1667, 0.1667, 0.3567], ["H", 0.3333, 0.5, 0.3567], ["H", 0.5, 0.8333, 0.3567], ["H", 0.6667, 0.6667, 0.3567], ["H", 0.6667, 0.1667, 0.3567], ["H", 0.8333, 0.5, 0.3567], ["H", 0.0, 0.8333, 0.3567], ["H", 1.0, 0.3333, 0.3567], ["Ga", 0.0036, 0.4983, 0.9985], ["Ga", 0.1646, 0.8302, 0.0003], ["Ga", 0.9987, 0.9962, 0.9997], ["Ga", 0.1715, 0.3331, 0.0009], ["Ga", 0.3346, 0.6668, 0.0007], ["Ga", 0.3301, 0.1587, 0.0011], ["Ga", 0.5002, 0.4975, 0.0001], ["Ga", 0.6655, 0.8289, 0.9997], ["Ga", 0.4989, 0.9966, 0.0002], ["Ga", 0.6682, 0.33, 0.9986], ["Ga", 0.8334, 0.6602, 0.9974], ["Ga", 0.8318, 0.1636, 0.002], ["N", 0.166, 0.664, 0.0142], ["N", 0.3318, 0.9947, 0.0147], ["N", 0.1646, 0.1629, 0.0146], ["N", 0.3354, 0.5005, 0.0148], ["N", 0.5017, 0.8317, 0.0145], ["N", 0.5003, 0.329, 0.0132], ["N", 0.6685, 0.6628, 0.0135], ["N", 0.8322, 0.9958, 0.0142], ["N", 0.6656, 0.1652, 0.0149], ["N", 0.8355, 0.4954, 0.0132], ["N", 0.9969, 0.8286, 0.0137], ["N", 0.0029, 0.3325, 0.0136], ["Ga", 0.1663, 0.6661, 0.0577], ["Ga", 0.3332, 0.9991, 0.058], ["Ga", 0.1659, 0.1659, 0.058], ["Ga", 0.3338, 0.5004, 0.058], ["Ga", 0.5006, 0.8334, 0.0578], ["Ga", 0.5006, 0.3329, 0.0573], ["Ga", 0.6675, 0.6663, 0.0572], ["Ga", 0.8331, 0.999, 0.0578], ["Ga", 0.6661, 0.1669, 0.0579], ["Ga", 0.8338, 0.4996, 0.057], ["Ga", 0.9991, 0.8323, 0.0573], ["Ga", 0.0007, 0.3341, 0.0576], ["N", 0.0, 0.5, 0.0721], ["N", 0.1667, 0.8333, 0.0721], ["N", 0.0, 0.0, 0.0721], ["N", 0.1667, 0.3333, 0.0721], ["N", 0.3333, 0.6667, 0.0721], ["N", 0.3333, 0.1667, 0.0721], ["N", 0.5, 0.5, 0.0721], ["N", 0.6667, 0.8333, 0.0721], ["N", 0.5, 0.0, 0.0721], ["N", 0.6667, 0.3333, 0.0721], ["N", 0.8333, 0.6667, 0.0721], ["N", 0.8333, 0.1667, 0.0721], ["Ga", 0.0, 0.5, 0.1157], ["Ga", 0.1667, 0.8333, 0.1157], ["Ga", 0.0, 0.0, 0.1157], ["Ga", 0.1667, 0.3333, 0.1157], ["Ga", 0.3333, 0.6667, 0.1157], ["Ga", 0.3333, 0.1667, 0.1157], ["Ga", 0.5, 0.5, 0.1157], ["Ga", 0.6667, 0.8333, 0.1157], ["Ga", 0.5, 0.0, 0.1157], ["Ga", 0.6667, 0.3333, 0.1157], ["Ga", 0.8333, 0.6667, 0.1157], ["Ga", 0.8333, 0.1667, 0.1157], ["N", 0.1667, 0.6667, 0.13], ["N", 0.3333, 1.0, 0.13], ["N", 0.1667, 0.1667, 0.13], ["N", 0.3333, 0.5, 0.13], ["N", 0.5, 0.8333, 0.13], ["N", 0.5, 0.3333, 0.13], ["N", 0.6667, 0.6667, 0.13], ["N", 0.8333, 1.0, 0.13], ["N", 0.6667, 0.1667, 0.13], ["N", 0.8333, 0.5, 0.13], ["N", 0.0, 0.8333, 0.13], ["N", 1.0, 0.3333, 0.13], ["Ga", 0.1667, 0.6667, 0.1736], ["Ga", 0.3333, 1.0, 0.1736], ["Ga", 0.1667, 0.1667, 0.1736], ["Ga", 0.3333, 0.5, 0.1736], ["Ga", 0.5, 0.8333, 0.1736], ["Ga", 0.5, 0.3333, 0.1736], ["Ga", 0.6667, 0.6667, 0.1736], ["Ga", 0.8333, 1.0, 0.1736], ["Ga", 0.6667, 0.1667, 0.1736], ["Ga", 0.8333, 0.5, 0.1736], ["Ga", 0.0, 0.8333, 0.1736], ["Ga", 1.0, 0.3333, 0.1736], ["N", 0.0, 0.5, 0.1879], ["N", 0.1667, 0.8333, 0.1879], ["N", 0.0, 0.0, 0.1879], ["N", 0.1667, 0.3333, 0.1879], ["N", 0.3333, 0.6667, 0.1879], ["N", 0.3333, 0.1667, 0.1879], ["N", 0.5, 0.5, 0.1879], ["N", 0.6667, 0.8333, 0.1879], ["N", 0.5, 0.0, 0.1879], ["N", 0.6667, 0.3333, 0.1879], ["N", 0.8333, 0.6667, 0.1879], ["N", 0.8333, 0.1667, 0.1879], ["Ga", 0.0, 0.5, 0.2315], ["Ga", 0.1667, 0.8333, 0.2315], ["Ga", 0.0, 0.0, 0.2315], ["Ga", 0.1667, 0.3333, 0.2315], ["Ga", 0.3333, 0.6667, 0.2315], ["Ga", 0.3333, 0.1667, 0.2315], ["Ga", 0.5, 0.5, 0.2315], ["Ga", 0.6667, 0.8333, 0.2315], ["Ga", 0.5, 0.0, 0.2315], ["Ga", 0.6667, 0.3333, 0.2315], ["Ga", 0.8333, 0.6667, 0.2315], ["Ga", 0.8333, 0.1667, 0.2315], ["N", 0.1667, 0.6667, 0.2457], ["N", 0.3333, 1.0, 0.2457], ["N", 0.1667, 0.1667, 0.2457], ["N", 0.3333, 0.5, 0.2457], ["N", 0.5, 0.8333, 0.2457], ["N", 0.5, 0.3333, 0.2457], ["N", 0.6667, 0.6667, 0.2457], ["N", 0.8333, 1.0, 0.2457], ["N", 0.6667, 0.1667, 0.2457], ["N", 0.8333, 0.5, 0.2457], ["N", 0.0, 0.8333, 0.2457], ["N", 1.0, 0.3333, 0.2457], ["H", 0.3333, 1.0, 0.2685], ["H", 0.1667, 0.1667, 0.2685], ["H", 0.3333, 0.5, 0.2685], ["H", 0.5, 0.8333, 0.2685], ["H", 0.6667, 0.6667, 0.2685], ["H", 0.6667, 0.1667, 0.2685], ["H", 0.8333, 0.5, 0.2685], ["H", 0.0, 0.8333, 0.2685], ["H", 1.0, 0.3333, 0.2685], ["O", 0.0217, 0.5048, 0.9554], ["O", 0.9819, 0.7292, 0.7169], ["O", 0.3045, 0.1426, 0.9602], ["O", 0.335, 0.3906, 0.7779], ["O", 0.0792, 0.0402, 0.7814], ["O", 0.812, 0.4348, 0.796], ["O", 0.513, 0.0116, 0.96], ["Ho", 0.997, 0.4064, 0.8079], ["Hf", 0.4082, 0.0365, 0.8771], ["O", 0.8419, 0.1237, 0.7208], ["Ho", 0.821, 0.1645, 0.8716], ["Ho", 0.8773, 0.8299, 0.6943], ["Hf", 0.7281, 0.5489, 0.7795], ["O", 0.1596, 0.8238, 0.9592], ["O", 0.4815, 0.8355, 0.7837], ["O", 0.908, 0.7567, 0.8446], ["O", 0.3994, 0.591, 0.7321], ["O", 0.9557, 0.0715, 0.8477], ["O", 0.0122, 0.0099, 0.6654], ["O", 0.4198, 0.4483, 0.902], ["O", 0.2612, 0.8629, 0.7803], ["Hf", 0.2135, 0.4583, 0.7515], ["O", 0.5457, 0.2164, 0.8516], ["Ho", 0.0933, 0.8739, 0.7529], ["O", 0.4771, 0.4834, 0.9592], ["O", 0.3811, 0.6281, 0.835], ["O", 0.0237, 0.6241, 0.9041], ["Ho", 0.0097, 0.2747, 0.9304], ["Hf", 0.6389, 0.2527, 0.8112], ["O", 0.5099, 0.0106, 0.6639], ["Hf", 0.4934, 0.6815, 0.6934], ["O", 0.7971, 0.229, 0.8276], ["O", 0.5525, 0.3757, 0.802], ["O", 0.8277, 0.1642, 0.9611], ["O", 0.1567, 0.1871, 0.9103], ["O", 0.1481, 0.3031, 0.6664], ["O", 0.1886, 0.3352, 0.9595], ["Hf", 0.666, 0.1466, 0.9362], ["Ho", 0.9142, 0.913, 0.8105], ["Hf", 0.3089, 0.751, 0.8096], ["Hf", 0.1934, 0.695, 0.9329], ["O", 0.2074, 0.8697, 0.666], ["O", 0.8153, 0.1728, 0.6648], ["O", 0.3553, 0.3048, 0.8478], ["O", 0.8965, 0.7409, 0.7787], ["O", 0.6657, 0.7579, 0.9], ["O", 0.5448, 0.0963, 0.7181], ["O", 0.4229, 0.2017, 0.9054], ["Ho", 0.9941, 0.3272, 0.6925], ["O", 0.8321, 0.3096, 0.9101], ["O", 0.6291, 0.4414, 0.7428], ["Hf", 0.7631, 0.6803, 0.8764], ["O", 0.8314, 0.6288, 0.9571], ["O", 0.6628, 0.8596, 0.6697], ["O", 0.8037, 0.957, 0.7753], ["Hf", 0.8235, 0.894, 0.9296], ["O", 0.0243, 0.2942, 0.7734], ["Hf", 0.1652, 0.1566, 0.6921], ["Ho", 0.4288, 0.2728, 0.7593], ["O", 0.8207, 0.6574, 0.6649], ["O", 0.6774, 0.7051, 0.7172], ["O", 0.6026, 0.6264, 0.7929], ["O", 0.1833, 0.3708, 0.8334], ["Ho", 0.6662, 0.4949, 0.6932], ["O", 0.7207, 0.4994, 0.8959], ["O", 0.937, 0.8299, 0.9043], ["Ho", 0.1287, 0.6797, 0.695], ["O", 0.3179, 0.1599, 0.6647], ["O", 0.1942, 0.5726, 0.7852], ["O", 0.195, 0.0247, 0.8696], ["O", 0.5161, 0.1311, 0.7782], ["O", 0.6607, 0.811, 0.9583], ["Hf", 0.8489, 0.4958, 0.9302], ["O", 0.3377, 0.6768, 0.6693], ["O", 0.2645, 0.8759, 0.9052], ["O", 0.5455, 0.867, 0.7231], ["Hf", 0.4207, 0.4725, 0.8181], ["O", 0.2913, 0.6228, 0.9028], ["Ho", 0.6153, 0.7714, 0.759], ["Hf", 0.1468, 0.1905, 0.8639], ["O", 0.6411, 0.3299, 0.6672], ["O", 0.0579, 0.3264, 0.8816], ["Hf", 0.5178, 0.368, 0.8763], ["O", 0.3127, 0.1434, 0.721], ["Hf", 0.3354, 0.308, 0.9365], ["Ho", 0.4789, 0.6463, 0.9295], ["O", 0.6874, 0.3249, 0.9564], ["O", 0.118, 0.6042, 0.8415], ["Hf", 0.4424, 0.9489, 0.7526], ["O", 0.2833, 0.8797, 0.7223], ["O", 0.027, 0.0023, 0.7232], ["O", 0.1031, 0.5056, 0.7233], ["O", 0.0059, 0.4998, 0.6661], ["Hf", 0.2134, 0.5218, 0.8641], ["Ho", 0.1541, 0.9807, 0.9274], ["Hf", 0.3715, 0.0346, 0.6893], ["O", 0.327, 0.8826, 0.8451], ["Hf", 0.6685, 0.0364, 0.6936], ["O", 0.3342, 0.6773, 0.9596], ["Hf", 0.9714, 0.112, 0.7534], ["Ho", 0.1006, 0.7848, 0.8665], ["O", 0.8464, 0.0632, 0.911], ["O", 0.5962, 0.5492, 0.8509], ["O", 0.5091, 0.5315, 0.6694], ["O", 0.5902, 0.0601, 0.8939], ["O", 0.9874, 0.9817, 0.9582], ["O", 0.1395, 0.276, 0.7245]]}, "definitions": "The barrier for holes is the channel's valence edge less the insulator's, and that for electrons is the insulator's conduction edge less the channel's. By our own rule, the glass's valence edge passes over one filled level for every 20 anions, which in oxides usually puts it 0.2 to 0.7 eV under the highest, and with nitrogen can put it further. Its conduction edge passes over up to as many empty levels that are spread over fewer than ten atoms.", "run_times": ["r²SCAN and HSE06 on the channel's crystal in our DFT code (4 atoms): 11 s on 16 vCPUs (Intel Xeon).", "melt, quench and vibrations of the glass with PET-MAD, 6 runs (98 atoms): 1,258 to 1,694 s each on 4 vCPUs (AMD EPYC).", "r²SCAN relaxation of the glass in our DFT code, 6 runs (98 atoms): 196 to 528 s each on 16 vCPUs (AMD EPYC, Intel Xeon).", "levels of the glass in our DFT code, once with HSE06 and twice with dielectric-dependent PBE0, 6 runs (98 atoms): 441 to 829 s each on 16 vCPUs (AMD EPYC, Intel Xeon).", "melt and quench of the insulator on the channel with PET-MAD, 10 runs (275 atoms): 1,005 to 2,086 s each on 16 vCPUs (AMD EPYC, Intel Xeon).", "r²SCAN relaxation of the stack in our DFT code, 10 runs (365 atoms): 457 to 1,437 s each on 16 vCPUs (Intel Xeon)."]}